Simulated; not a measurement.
{"formula": "PdTiSe2", "space_group": "P2_1/c", "property": "relaxed structure and formation energy", "method": {"name": "r²SCAN+rVV10", "program": "dft", "known_error": "On layered crystals in our tests, it missed measured formation enthalpies by 0.08 eV per atom and volumes by 1.9% on average. Its competing phases and elements may have used any of our builds. Put on one zero, their energies agreed within 0.13 meV per atom in nine of ten, but about one magnetic run in fifty ended in another state."}, "notes": ["A learned potential took the relaxation's first steps, and DFT finished it. No distortion of lower symmetry was looked for, except any that an order of spins or orbitals brings, so the crystal may be unstable against one.", "The hull is built from a list of measured and predicted phases of these elements, in the same method. Most of those were relaxed by a learned potential and then loosely by DFT, which in a few left the potential's cell as it was.", "In our tests the cohesive energies of 22 transition metals missed by 0.4 eV per atom on average, and a compound carries its elements' errors in proportion.", "A label such as Se1 counts that element's sites, in the structure's order.", "The formation energy is relative to fcc Pd (ferromagnetic in r²SCAN+rVV10, unlike the real metal; the moments lower that metal by about 10 meV per Pd atom), ω-Ti (lower in r²SCAN+rVV10 than its usual form) and trigonal Se.", "Our list of phases has no other structure of this formula, so none was compared."], "caution": "Some of these results are doubtful; see the notes after them.", "structure": {"cell": {"a": 7.533, "b": 6.397, "c": 7.935, "beta": 115.39}, "sites": [["Pd", "4e", 0.1183, 0.1622, 0.057], ["Ti", "4e", 0.0538, 0.5447, 0.822], ["Se", "4e", 0.21, 0.7009, 0.1665], ["Se", "4e", 0.3225, 0.2078, 0.3955]], "relaxed_in": "r²SCAN+rVV10", "before_relaxation": {"source": "a guess, made by putting other elements into a known structure and scaling its cell", "space_group": "P2_1/c", "cell": {"a": 8.207, "b": 6.289, "c": 8.027, "beta": 116.03}, "sites": [["Pd", "4e", 0.1141, 0.1554, 0.0611], ["Ti", "4e", 0.0321, 0.5301, 0.8156], ["Se", "4e", 0.2149, 0.7274, 0.1571], ["Se", "4e", 0.3118, 0.2305, 0.4035]]}}, "values": {"formation_energy_eV_per_atom": -0.872, "energy_above_hull_meV_per_atom": 128, "cohesive_energy_eV_per_atom": 4.56, "band_gap_eV": 0.0, "states_at_fermi_level_per_eV_per_atom": 0.04, "unenhanced_sommerfeld_coefficient_mJ_per_K2_per_mol_of_atoms": 0.1, "density_g_per_cm3": 6.0, "volume_Å3_per_atom": 21.59, "magnetic_order": "none", "dimensions_of_bonding": 2, "is_polar": false, "nearest_neighbours_Å": {"Ti–Se": 2.46, "Pd–Se": 2.47}, "neighbours": {"Pd": "4 Se (3 at 2.47 to 2.53 and 1 at 3.07 Å), 1 Pd at 2.63 Å and 4 Ti at 2.68 to 2.99 Å [1 more Se at 3.55 Å]", "Ti": "5 Se (4 at 2.46 to 2.66 and 1 at 3.05 Å), 4 Pd at 2.68 to 2.99 Å and 3 Ti (1 at 3.31 and 2 at 3.38 Å)", "Se1": "2 Pd at 2.50 and 3.07 Å and 3 Ti (1 at 2.57, 1 at 2.61 and 1 at 2.66 Å)", "Se2": "2 Ti at 2.46 and 3.05 Å and 2 Pd at 2.47 and 2.53 Å"}, "lowest_mixture_of_other_formulas": [{"formula": "TiSe2", "space_group": "P-3m1", "share_of_atoms": 0.677, "formation_energy_eV_per_atom": -1.304, "structure_is_from": "the Materials Project"}, {"formula": "TiPd8", "space_group": "I4/mmm", "share_of_atoms": 0.219, "formation_energy_eV_per_atom": -0.359, "structure_is_by_analogy": true}, {"formula": "Pd17Se15", "space_group": "Pm-3m", "share_of_atoms": 0.104, "formation_energy_eV_per_atom": -0.371, "structure_is_from": "the Materials Project"}], "energy_above_that_mixture_meV_per_atom": 128}, "notes_on_the_results": {"notes": ["The states at the Fermi level are averaged over about 0.1 eV. Its bands overlap so little that this average may be what gives it most of them, so they and the Sommerfeld coefficient are only rough.", "Through its 4 Se, Pd shares edges with 1 Pd and 4 Ti, and corners with 2 Pd (Pd–Se–Pd 111°) and 2 Ti. Through its 5 Se, Ti shares edges with 4 Pd and 3 Ti, and corners with 2 Pd and 2 Ti (Ti–Se–Ti 129°).", "The strongest bonds, judged by their lengths, form layers, and the shortest contact between those is Se–Se at 3.63 Å.", "No lower state came from starting with parallel spins.", "Any gap is under 0.05 eV, as the valence and conduction bands touch or nearly do. They are at most 0.01 eV apart.", "Its bands, in r²SCAN+rVV10, touch or overlap only slightly, and that functional can close a real gap."]}, "run_times": {"relaxation_and_ground_state": ["The learned potential PET-MAD, first guess at the structure, which DFT may not use (16 atoms): 12 s on 4 vCPUs (AMD EPYC).", "r²SCAN+rVV10 single point, 4 runs (16 atoms): from 9 s to 19 s (both of those: 96 k-points, spin-polarised, light settings) on 16 vCPUs, summing to 51 s.", "r²SCAN+rVV10 relaxation, 2 runs (16 atoms): 30 s (256 k-points, 2 steps) and 37 s (120 k-points, 10 steps) on 16 vCPUs (Intel Xeon).", "r²SCAN+rVV10 single point with band energies, 2 runs (16 atoms, 120 k-points): 16 s (bands at 5 k-points) and 28 s (bands at 216 k-points) on 16 vCPUs (Intel Xeon).", "Together these used 44 vCPU-minutes."]}}